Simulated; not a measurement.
{"formula": "RuSbTe", "space_group": "P2_1/c", "property": "lattice thermal conductivity", "of": {"temperature_K": 300}, "method": {"name": "the phonons' Boltzmann equation with three-phonon, four-phonon and isotope scattering, and wave-like tunnelling between branches, on forces from r²SCAN", "program": "The DFT code, phono3py 4.13 and FourPhonon 1.3, with our own scripts for the force constants", "known_error": "In our test of r²SCAN near 300 K on 44 crystals that are bonded in three dimensions, it lay typically 13% above single crystals' measured values and 50% above polycrystals', and one in ten was off by a factor of 2."}, "notes": ["The crystal is taken as perfectly ordered, and any mixing of its elements on one kind of site, as in a solid solution, would usually lower the conductivity, and greatly if their masses differ widely.", "The conductivity is a mean over directions, for the perfect lattice as it is at 0 K, whether or not that survives to this temperature.", "The force constants were fitted to the forces in 118 randomly displaced supercells, with Born charges found by perturbation theory with r²SCAN.", "The strongest bonds set the cubic forces' share, which says little of a loosely held atom.", "The carriers' medians are weighted by the heat that each mode carries, and that of the free path needn't be the product of the other two. These medians follow whichever modes still carry the heat, so more scattering can raise them.", "Branches are counted from the lowest at each wavevector.", "The phonons' mesh has 729 wavevectors, and a listed mode's share of the heat is that of all its equivalent wavevectors together. The modes nearest Γ also stand for the longer waves that the mesh misses, so their shares, and those of the lowest frequencies, depend on the mesh.", "Tunnelling between branches is in the conductivity, and is left out of the shares of the heat and of the medians.", "The grains' walls are taken to scatter every phonon. The values by axis within one grain have the bulk crystal's tunnelling.", "Wavevectors q are in the reciprocal axes of the conventional cell.", "The values leave out spin–orbit coupling."], "caution": "The crystal's structure or ground state is in some doubt; see the notes after the results.", "structure": {"cell": {"a": 6.648, "b": 6.565, "c": 6.712, "beta": 113.97}, "sites": [["Ru", "4e", 0.2233, 0.0003, 0.2062], ["Sb", "4e", 0.3591, 0.1396, 0.618], ["Te", "4e", 0.1538, 0.635, 0.3201]], "relaxed_in": "r²SCAN", "starting_structure": "a calculated one from the Materials Project"}, "values": {"conductivity_W_per_m_K": 18, "conductivity_by_axis_W_per_m_K": {"a": 18, "b": 18, "c": 18}, "principal_conductivities_W_per_m_K": [16, 18, 18], "isotopically_pure_conductivity_W_per_m_K": 19, "conductivity_in_100_nm_grains_W_per_m_K": 9.0, "conductivity_by_axis_within_one_100_nm_grain_W_per_m_K": {"a": 8.9, "b": 9.5, "c": 9.1}, "frequency_below_which_heat_is_carried_in_100_nm_grains_cm-1": {"50%": 85, "90%": 153}, "percent_of_heat_by_the_lowest_three_branches_in_100_nm_grains": 52, "lattice_thermal_diffusivity_mm2_per_s": 10, "isochoric_heat_capacity_MJ_per_m3_K": 1.75, "heat_carriers": {"median_free_path_nm": 87, "median_speed_km_per_s": 2.6, "median_lifetime_ps": 33, "percent_of_heat_capacity_that_carries_half_the_heat": 2.4}, "frequency_below_which_heat_is_carried_cm-1": {"50%": 66, "90%": 139}, "percent_of_heat_by_frequency_cm-1": {"0 to 20": 5, "20 to 40": 19, "40 to 60": 18, "60 to 80": 22, "80 to 100": 12, "100 to 120": 9, "120 to 140": 6, "140 to 160": 5, "over 160": 4}, "percent_of_heat_by_branch": {"1": 28, "2": 20, "3": 20, "4": 3, "5": 5, "6": 3, "7 to 36": 21}, "modes_that_carry_the_most_heat": [{"branch": 3, "at": "q = (0, 0, 1/9)", "equivalent_wavevectors": 2, "frequency_cm-1": 31, "speed_km_per_s": 5.1, "lifetime_ps": 140, "percent_of_heat": 1.6}, {"branch": 3, "at": "q = (1/9, 0, −1/9)", "equivalent_wavevectors": 2, "frequency_cm-1": 32, "speed_km_per_s": 4.8, "lifetime_ps": 140, "percent_of_heat": 1.5}, {"branch": 3, "at": "q = (1/9, 0, 0)", "equivalent_wavevectors": 2, "frequency_cm-1": 31, "speed_km_per_s": 5.0, "lifetime_ps": 120, "percent_of_heat": 1.4}, {"branch": 1, "at": "q = (1/9, 0, 0)", "equivalent_wavevectors": 2, "frequency_cm-1": 16, "speed_km_per_s": 2.6, "lifetime_ps": 360, "percent_of_heat": 1.1}, {"branch": 2, "at": "q = (1/9, 1/9, −1/9)", "equivalent_wavevectors": 4, "frequency_cm-1": 26, "speed_km_per_s": 3.1, "lifetime_ps": 150, "percent_of_heat": 1.1}, {"branch": 3, "at": "q = (0, 1/9, 1/9)", "equivalent_wavevectors": 4, "frequency_cm-1": 42, "speed_km_per_s": 5.0, "lifetime_ps": 56, "percent_of_heat": 1.1}, {"branch": 1, "at": "q = (0, 1/9, 0)", "equivalent_wavevectors": 2, "frequency_cm-1": 15, "speed_km_per_s": 2.6, "lifetime_ps": 350, "percent_of_heat": 1.1}, {"branch": 1, "at": "q = (0, 0, 1/9)", "equivalent_wavevectors": 2, "frequency_cm-1": 16, "speed_km_per_s": 2.8, "lifetime_ps": 300, "percent_of_heat": 1.1}], "heat_capacity_weighted_anharmonic_linewidth_percent_of_frequency": 0.24, "cubic_forces_at_classical_thermal_displacements_percent_of_harmonic": 12, "four_phonon_percent_of_heat_carrying_phonons_scattering": 3, "tunnelling_percent_of_conductivity": 1}, "ground_state": {"method": "r²SCAN", "program": "dft", "energy_above_hull_meV_per_atom": 18, "magnetic_order": "none"}, "notes_on_the_results": {"notes": ["The direction of the lowest principal value lies 24° from the normal to b and c.", "The conductivity would be 4% higher without four-phonon scattering, and 1% lower in the relaxation-time approximation.", "Our own correction for the longest sound waves, which phono3py's mesh samples poorly, gives 9% of the conductivity.", "By the fitted force constants, the lowest optical mode at Γ is 82 cm⁻¹, with 45% of its kinetic energy on Te and 45% on Sb; and the lowest mode of the waves that double the cell, at q = (1/2, 0, 0), is 58 cm⁻¹, moving the atoms mostly along c, with 45% of its kinetic energy on Te, 30% on Sb and 25% on Ru.", "A separate calculation of its harmonic spectrum, by frozen waves, found no imaginary mode at its own wavevectors.", "The remaining notes are on the crystal's structure and ground state.", "The crystal lies 18 meV per atom above another structure of this formula, one from our own calculations in space group P2_1/c too but with its atoms arranged differently.", "Without spin–orbit coupling, a narrow gap in r²SCAN of a compound of Sb, Te, Hg or Tl can be too wide as well as too narrow."]}, "run_times": {"this_property": ["Drawing of randomly displaced supercells: 1 s on 4 vCPUs (AMD EPYC).", "r²SCAN single point, 102 runs: from 12 s (48 atoms, 6 k-points) to 57 s (60 atoms, 16 k-points) on 16 vCPUs, summing to 39 min.", "r²SCAN single point, 20 runs (36 atoms): from 24 s (2×2×2 k-mesh) to 63 s (9 k-points) on 4 vCPUs (AMD EPYC), summing to 16 min.", "r²SCAN DFPT permittivity and Born charges with their ground state (12 atoms, 96 k-points, further k-points of its own for the field's response): 2.4 min on 16 vCPUs (AMD EPYC).", "phono3py and FourPhonon, phonon Boltzmann transport with three-phonon scattering and randomly sampled four-phonon processes, after a fit of force constants to given forces (12 atoms, 729 three-phonon q-points): 7.0 min on 16 vCPUs (Intel Xeon).", "Together these used 14 vCPU-hours."]}}